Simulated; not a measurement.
{"series": "Capture at the levels of C_N–Ti_Al in wurtzite AlN", "what_changes": "the charge", "about": "These values are gathered from the members' own records, and the series may have further members that aren't given here. A pair of members is compared in the methods that have both. The methods disagree on it if two put it in opposite orders, each by more than any stated margin, and it's otherwise too close to tell if one is within that margin. Signs are counted likewise. A percentage is null where the mean size is within the margin. Agreement between methods doesn't show that they're right.", "quantities": [{"quantity": "the level above the valence band, in eV", "methods_and_checks": ["DFT, in supercells of 120 to 224 sites, with the screened hybrid HSE06, r²SCAN with 1/ε∞ of exact exchange (DD-r²SCAN), the middle-range hybrid HISS and plain r²SCAN. Each has its own band edges and its own curves, along the line between the two charges' minima. A small v is a vacancy. HSE06's levels passed their lab check, missing 55 measured ones, mostly in Si, Ge and GaN, by 0.13 eV on average (10% of the gap), while HISS's and r²SCAN's failed it. HSE06's differences within a host missed by 0.14 eV, nearly their own mean size, its only three in oxides were about 0.4 eV too shallow, and no gate oxide or silicon nitride was checked."], "members": [{"member": "(+1/0)", "HSE06": 0.68, "DD-r²SCAN": 1.2, "HISS": 1.1, "r²SCAN": 0.25}, {"member": "(0/-1)", "note": "Its own record has further notes.", "HSE06": 4.63, "DD-r²SCAN": 5.05, "HISS": 4.85, "r²SCAN": 4.26}], "agreement": {"margin": 0.03, "all methods": {"on_each_member's_sign": {"agree": 2, "disagree": 0}, "on_each_pair's_order": {"agree": 1, "disagree": 0}}, "DD-r²SCAN against HSE06": {"on_each_member's_sign": {"agree": 2, "disagree": 0}, "on_each_pair's_order": {"agree": 1, "disagree": 0}, "mean_difference": 0.47, "mean_absolute_difference_as_percent_of_the_mean_size": 17.7, "mean_absolute_difference_in_changes_between_members_as_percent_of_their_mean_size": 2.5}, "HISS against HSE06": {"on_each_member's_sign": {"agree": 2, "disagree": 0}, "on_each_pair's_order": {"agree": 1, "disagree": 0}, "mean_difference": 0.32, "mean_absolute_difference_as_percent_of_the_mean_size": 12.1, "mean_absolute_difference_in_changes_between_members_as_percent_of_their_mean_size": 5.1}, "r²SCAN against HSE06": {"on_each_member's_sign": {"agree": 2, "disagree": 0}, "on_each_pair's_order": {"agree": 1, "disagree": 0}, "mean_difference": -0.4, "mean_absolute_difference_as_percent_of_the_mean_size": 15.1, "mean_absolute_difference_in_changes_between_members_as_percent_of_their_mean_size": 1.5}}}, {"quantity": "the mean of the two charges' relaxation energies, in eV", "methods_and_checks": ["DFT, in supercells of 120 to 224 sites, with the screened hybrid HSE06, r²SCAN with 1/ε∞ of exact exchange (DD-r²SCAN), the middle-range hybrid HISS and plain r²SCAN. Each has its own band edges and its own curves, along the line between the two charges' minima. A small v is a vacancy. These missed their lab check: 20 in HSE06, mostly in GaN, were too large by 0.17 eV on average (53% of their mean), as an offset and not a factor, though changes within a host were good to 28%."], "members": [{"member": "(+1/0)", "note": "r²SCAN's rests on an extended curve.", "HSE06": 0.71, "DD-r²SCAN": 0.74, "HISS": 0.77, "r²SCAN": 0.65}, {"member": "(0/-1)", "note": "Its own record has further notes.", "HSE06": 0.77, "DD-r²SCAN": 0.82, "HISS": 0.86, "r²SCAN": 0.71}], "agreement": {"margin": 0.03, "all methods": {"on_each_member's_sign": {"agree": 2, "disagree": 0}, "on_each_pair's_order": {"agree": 1, "disagree": 0}}, "DD-r²SCAN against HSE06": {"on_each_member's_sign": {"agree": 2, "disagree": 0}, "on_each_pair's_order": {"agree": 1, "disagree": 0}, "mean_difference": 0.04, "mean_absolute_difference_as_percent_of_the_mean_size": 5.4, "mean_absolute_difference_in_changes_between_members_as_percent_of_their_mean_size": 33.3}, "HISS against HSE06": {"on_each_member's_sign": {"agree": 2, "disagree": 0}, "on_each_pair's_order": {"agree": 1, "disagree": 0}, "mean_difference": 0.075, "mean_absolute_difference_as_percent_of_the_mean_size": 10.1, "mean_absolute_difference_in_changes_between_members_as_percent_of_their_mean_size": 50.0}, "r²SCAN against HSE06": {"on_each_member's_sign": {"agree": 2, "disagree": 0}, "on_each_pair's_order": {"agree": 1, "disagree": 0}, "mean_difference": -0.06, "mean_absolute_difference_as_percent_of_the_mean_size": 8.1, "mean_absolute_difference_in_changes_between_members_as_percent_of_their_mean_size": 0.0}}}]}